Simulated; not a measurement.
{"formula": "ErZnTl", "space_group": "P6_3/mmc", "property": "Bader charges", "method": {"name": "r²SCAN, with Bader's analysis of the density", "program": "our DFT code", "known_error": "In our tests on ten compounds of lanthanides with 4f in the core, our DFT code's charge on the lanthanide was 0.03 to 0.08 e higher than VASP's, and no other element's differed by more."}, "notes": ["A Bader charge is not an oxidation state: in a salt it's usually smaller, and in an alloy it also counts how the atoms share the space.", "Our own script averages the atoms' charges, and gives any maximum of the density on a bond between two like atoms of a non-metal or metalloid to those atoms.", "Electrons between the atoms, as in an electride, count as an atom's unless the density has a maximum there.", "The values leave out spin–orbit coupling.", "The remaining notes are on the crystal's structure and ground state.", "A real form can lie above another if it is made at high pressure or temperature. DFT can also misrank two forms, as r²SCAN puts rutile above anatase, and hcp Co above bcc.", "Er is calculated as trivalent, with its 4f electrons held in the core, so their moment and levels are left out. Its PAW file is pslibrary's, regenerated with an added f projector that was set by agreement with VASP.", "The ground state's values with spin–orbit coupling are our DFT code's without it, plus the changes that VASP finds in r²SCAN, since our DFT code can't add it with our PAW files that hold 4f electrons in the core."], "caution": "The crystal's structure or ground state is in some doubt; see the notes after the results.", "values": {"mean_charges_e": {"Er": 1.51, "Zn": -0.27, "Tl": -1.23}, "mean_basin_volumes_Å3": {"Er": 17.7, "Zn": 18.8, "Tl": 30.1}}, "structure": {"cell": {"a": 4.612, "c": 7.232}, "sites": [["Er", "2a", 0, 0, 0], ["Zn", "2c", "1/3", "2/3", 0.25], ["Tl", "2d", "1/3", "2/3", 0.75]], "relaxed_in": "r²SCAN", "starting_structure": "a calculated one from the Materials Project"}, "ground_state": {"method": "r²SCAN", "program": "our DFT code", "energy_above_hull_meV_per_atom": 60, "magnetic_order_without_4f_moments": "none"}, "notes_on_the_results": {"notes": ["The remaining notes are on the crystal's structure and ground state.", "The crystal lies 60 meV per atom above another structure of this formula, one built by analogy with a form of ErZnGa, in space group P6_3mc."]}, "run_times": {"this_property": ["Our DFT code, r²SCAN single point with Bader charges (6 atoms, 847 k-points): 15 s on 4 vCPUs (AMD EPYC)."]}}